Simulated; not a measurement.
{"formula": "Ba6Si2I3Br", "space_group": "C2/m", "property": "plasma frequency and Fermi velocity", "method": {"name": "r²SCAN+rVV10", "program": "The DFT code and BoltzTraP2 26.3.1", "known_error": "In our tests on 28 metals, its plasma frequencies missed the measured ones by 13% in the median and were mostly too high, most of all in the magnets Fe and FeSn, at 1.7 and 2.6 times the measured."}, "notes": ["BoltzTraP2 interpolated the bands from 826 irreducible k-points. The sums over the Fermi surface are at 300 K, without spin–orbit coupling. The plasma frequency is Drude's, unscreened. All electrons are taken to have one mean free path λ, which isn't calculated. Correlations that make electrons heavier are left out."], "caution": "Some of these results are doubtful; see the notes after them.", "structure": {"cell": {"a": 21.691, "b": 4.862, "c": 9.937, "beta": 105.26}, "sites": [["Ba", "4i", 0.1685, 0, 0.6129], ["Ba", "4i", 0.1767, 0, 0.0548], ["Ba", "4i", 0.4845, 0, 0.2536], ["Si", "4i", 0.3391, 0, 0.1804], ["I", "2a", 0, 0, 0], ["I", "4i", 0.3413, 0, 0.6723], ["Br", "2c", 0, 0, 0.5]], "relaxed_in": "r²SCAN+rVV10", "starting_structure": "a calculated one from the Alexandria database"}, "values": {"plasma_frequency_eV": 0.42, "rms_fermi_velocity_1e5_m_per_s": 1.47, "resistivity_times_mean_free_path_1e-16_ohm_m2": 471, "lowest_plasma_frequency_eV": 0.08, "highest_plasma_frequency_eV": 0.58, "resistivity_times_mean_free_path_along_best_axis_1e-16_ohm_m2": 247, "resistivity_times_mean_free_path_along_worst_axis_1e-16_ohm_m2": null}, "ground_state": {"method": "r²SCAN+rVV10", "program": "dft", "energy_above_hull_meV_per_atom": 33, "magnetic_order": "none"}, "notes_on_the_results": {"notes": ["The plasma frequency is 0.58 eV along b, 0.45 along c and 0.08 normal to the bc plane, with a root mean square of 0.42. On their own k-mesh, these sums have 0.13 states per eV and atom at the Fermi level.", "The resistivity times λ is 247 × 10⁻¹⁶ Ω m² along b, 470 along c and 5400 normal to the bc plane, with a harmonic mean of 471. A product of over 999 isn't given as a value, since it is only rough, and the k-mesh's noise can make it far too low.", "A plasma frequency under 0.2 eV may be mostly the k-mesh's noise.", "In this method it has few carriers, whose number rests on a slight overlap of the bands, so these figures are only rough.", "The remaining notes are on the crystal's structure and ground state.", "The ground state's bands, in r²SCAN+rVV10, touch or overlap only slightly, and that functional can close a real gap."]}, "run_times": {"this_property": ["r²SCAN+rVV10 single point with band energies, 7 runs (12 atoms, 96 k-points): from 14 s (bands at 50 k-points) to 80 s (bands at 320 k-points) on 16 vCPUs, summing to 6.0 min.", "BoltzTraP2, band interpolation and Boltzmann transport, 4 runs (12 atoms, 5 bands): from 2 s (50 irreducible k-points) to 4 s (826 irreducible k-points) on 4 vCPUs (Intel Xeon), summing to 10 s.", "Together these used 97 vCPU-minutes."]}}